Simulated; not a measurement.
{"formula": "ScCrRu2C", "space_group": "P4/mmm", "property": "optical response and colour of a metal", "method": {"name": "r²SCAN", "program": "dft", "known_error": "In our tests on 21 metals, its reflectance near 633 nm missed the measured one by 4 percentage points in the median, but by 19 to 28 in copper, TiN and AuAl₂, and in an earlier test by 38 in VN."}, "notes": ["The spectrum is that of independent particles, without local fields or spin–orbit coupling. The free electrons' damping isn't calculated, but taken as 0.1 eV. The transitions between bands are smeared by 0.1 eV, and their lifetimes, which would smooth peaks and dips, are left out.", "A reflectance is a flat surface's at normal incidence, and the colour is that of its mirror reflection in daylight. They and ε are means over polarisations. The film is free-standing and has that mean ε, and the sunlight is AM1.5G. The sphere is far smaller than the wavelength, and a value for a range is a mean over photon energy. The dip is the lowest clear local minimum from 390 to 750 nm, and its place is only rough.", "These are the figures of the magnetic order that is given, and can change much with that order. The plasma energy and colour can be far off if the moments are false.", "The lowest plasmon is taken as the first energy at which ε₁ rises through zero with an ε₂ under 2, or under 5 if that zero is sharp. The strongest peak of energy loss can lie far higher. Over 8 eV ε₁ often grazes zero, so the plasmon can be many eV wide, and another zero could have counted. Its energy hasn't been tested against measurement.", "The remaining notes are on the crystal's structure and ground state.", "r²SCAN puts the magnetic metals Cr, Fe and Co too low in energy beside many of their compounds, so one that has been made can seem unstable, most of all where that element is among its competing phases.", "r²SCAN can give a metal moments that are too large, or that the real one lacks, and can choose the wrong order."], "values": {"unscreened_plasma_energy_of_free_electrons_eV": 2.36, "polarisation_of_plasmon_and_onset": "none, as they are those of the mean ε", "lowest_plasmon_eV": 11.56, "interband_onset_eV": null, "reflectance_percent": {"450 nm": 52, "550 nm": 50, "633 nm": 56, "650 nm": 58}, "permittivity_at_633_nm": {"ε1": 2.0, "ε2": 27}, "dip_in_reflectance": {"wavelength_nm": 550, "reflectance_percent": 50}, "interband_ε2": {"0.5 eV": 18, "0.75 eV": 15, "1 eV": 20, "1.25 eV": 20, "1.5 eV": 38, "2 eV": 25, "3 eV": 22, "5 eV": 9.4}, "colour_CIELAB": {"L*": 77, "a*": 4, "b*": -1, "C*": 4}, "sunlight_absorbed_by_an_opaque_piece_percent": 45, "daylight_through_a_10_nm_film_percent": 20, "width_of_hyperbolic_range_eV": 0.0, "absorption_of_a_small_sphere_in_water_um2_per_um3": {"400 to 700 nm": 9.7, "700 to 1350 nm": 2.2}, "mean_interband_ε2_from_800_to_2500_nm": 21}, "structure": {"cell": {"a": 4.107, "c": 3.957}, "sites": [["Sc", "1a", 0, 0, 0], ["Cr", "1c", 0.5, 0.5, 0], ["Ru", "2e", 0, 0.5, 0.5], ["C", "1d", 0.5, 0.5, 0.5]], "relaxed_in": "r²SCAN", "starting_structure": "a calculated one from the Alexandria database"}, "ground_state": {"method": "r²SCAN", "program": "dft", "energy_above_hull_meV_per_atom": 26, "magnetic_order": "antiferromagnetic"}, "notes_on_the_results": {"notes": ["The free electrons' plasma energy is 2.36 eV (2.3 across c and 2.4 along c). The mean ε₁ first rises through zero at 0.36 eV, but with an ε₂ of 26 that is too damped to count as a plasmon. The lowest zero that is sharp, or has little loss, is the plasmon at 11.56 eV.", "Up to 8 eV, the mean ε₂ of the transitions between bands has a local peak of 45 at 1.6 eV. It is already over 1 at 0.3 eV, the lowest energy that is looked at, so no onset is given. A clear window, in which it stays under 1 just above the plasmon, is looked for only where the plasmon lies under 5 eV.", "At 633 nm, by axis, ε is 5.3 + 22i across c and −4.7 + 36i along c. Depending on the polarisation, it reflects 52% across c and 65% along c, a contrast of 13 points.", "The absorption of a small sphere of it in water has no strong, clear peak between 0.5 and 5 eV, but rises to 57 μm² per μm³ by 5 eV. The sphere's plasmon needs ε₁ near −3.5 and a small ε₂.", "From 1.86 eV to 2.19 eV, ε₁ is negative for one polarisation and positive for another, and that is the widest of several such stretches. But to count as hyperbolic it has to be larger in size than ε₂ in both, and no such range is 0.05 eV wide. Within that stretch it comes nearest at 2.00 eV, where ε is 6.1 + 21i across c and −4.6 + 32i along c."]}, "run_times": {"this_property": ["r²SCAN single point with independent-particle optics (10 atoms, 9×9×9 k-mesh, 145 bands, k·p interpolation between the k-points, spin-polarised): 76 s on 16 vCPUs (AMD EPYC)."]}}